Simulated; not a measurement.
{"formula": "Zn2SnGeN4", "space_group": "I-4", "property": "surface energy and band edges", "of": {"face": "(1 0 1)", "terminations": ["Zn, with N at 0.61 Å and Sn at 1.04 Å beneath it as cut", "N, with Zn at 0.41 Å beneath it as cut"]}, "method": {"name": "r²SCAN on a slab", "program": "dft"}, "notes": ["The cut breaks 12.6 Zn–N (2.03 to 2.06 Å) and 4.2 Sn–N (2.06 Å) bonds per nm², for the two new faces together.", "The slab's two sides differ, so its energy and stress are their means, and any pair of numbers is in the order of the terminations.", "The slab is bare and stoichiometric. A learned potential (PET-OMat) chose its cut.", "The values leave out spin–orbit coupling.", "The remaining notes are on the crystal's structure and ground state.", "The gap in r²SCAN is typically 20 to 30% too narrow, by our tests."], "caution": "Some of these results are doubtful; see the notes after them.", "values": {"mean_surface_energy_J_per_m2": null, "ionisation_energy_eV": null, "electron_affinity_eV": null}, "structure": {"cell": {"a": 4.647, "c": 9.166}, "sites": [["Zn", "2a", 0, 0, 0], ["Zn", "2c", 0, 0.5, 0.25], ["Sn", "2b", 0, 0, 0.5], ["Ge", "2d", 0, 0.5, 0.75], ["N", "8g", 0.2306, 0.2647, 0.8673]], "relaxed_in": "r²SCAN", "starting_structure": "a calculated one from the Open Quantum Materials Database", "slab": {"atoms": 40, "thickness_A": 20.7, "surface_cell": {"a": 4.65, "b": 5.64, "gamma": 114.3}}}, "ground_state": {"method": "r²SCAN", "program": "dft", "energy_above_hull_meV_per_atom": 15, "magnetic_order": "none"}, "notes_on_the_results": {"notes": ["As cut, the slab has an electric field inside, from a polar cut or from charge that passes between its sides, and it wasn't relaxed. Another termination of this face needn't have one. Such a field tilts a slab's levels, and makes its energy depend on its thickness. So its figures are unreliable, and none is given as a value."], "on_the_method": {"known_error": "None applies, since it gives no value."}}, "run_times": {"this_property": ["The learned potential PET-OMat, first guess at the structure, which DFT may not use (8 atoms): 10 s on 4 vCPUs (AMD EPYC).", "The learned potential PET-OMat, screening and relaxations of candidate slabs, 4 runs (at most 128 atoms): from 44 s (1 face) to 6.1 min (14 faces) on 16 vCPUs, summing to 10 min.", "r²SCAN single point, 23 runs: from 16 s (48 atoms, 25 k-points, cell with vacuum) to 6.3 min (96 atoms, 49 k-points, cell with vacuum) on 16 vCPUs, summing to 41 min.", "r²SCAN single point, 9 runs: from 9 s (8 atoms, 128 k-points) to 40 s (24 atoms, 25 k-points, cell with vacuum) on 4 vCPUs (Intel Xeon), summing to 3.4 min.", "r²SCAN relaxation in a fixed cell, 8 runs (cell with vacuum): from 8 s (24 atoms, 16 k-points, 5 steps) to 2.4 min (48 atoms, 32 k-points, 5 steps) on 16 vCPUs, summing to 7.5 min.", "r²SCAN single point with band energies (48 atoms, 25 k-points, bands at 38 k-points, cell with vacuum): 94 s on 16 vCPUs (Intel Xeon).", "r²SCAN single point with band energies, 2 runs (8 atoms, bands at 1 k-point): 3 s (75 k-points) and 12 s (128 k-points) on 4 vCPUs (Intel Xeon).", "HSE06 single point (8 atoms, 128 k-points): 9 s on 16 vCPUs (AMD EPYC).", "HSE06 single point, 3 runs (cell with vacuum): from 75 s (32 atoms, 9 k-points) to 86 s (48 atoms, 10 k-points) on 16 vCPUs, summing to 4.0 min.", "Together these used 18 vCPU-hours.", "These runs were for 6 cuts of its faces together."]}}